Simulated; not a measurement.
{"film": "amorphous In–Ga oxide (In:Ga = 1:1)", "defect": "an oxygen vacancy", "method": "Plane-wave PAW DFT in VASP 6.6.1, with the potentials In_d, Ga_d_GW, Zn, O and H, at 450 eV, in a periodic amorphous cell of about 72 metal atoms, made self-consistent at the one k-point (¼, ¼, ¼). Each run begins with a rough one in PBEsol, which in a charged cell gives a BRMIX warning, as it starts from neutral atoms. Every run is a single point at a structure that r²SCAN relaxed in our DFT code, in a cell that a learned potential had quenched. A defect's structure is a minimum from a search about one site. It needn't be the lowest there, nor its charge the stable one. The cell has one defect for about 100 O, and a uniform background cancels any charge. Its O are matched to the perfect film's by the least movement, which also names any vacant site, and a distance from the defect is from the nearest of that site and its H. r²SCAN and LAK are meta-GGAs, and HSE06 is a screened hybrid. A shift is a core electron's binding energy, as XPS sees it, less its element's mean in the perfect cell. An initial-state shift has no hole, and is that of the depth of r²SCAN's 1s level, for the metals too. A shift with the hole comes from the cost in total energy of taking an electron from one atom's O 1s, In 3d, Ga 2p or Zn 2p shell and out of the cell, while the valence electrons relax, without spin, and the atoms and the other core electrons are held. That cost less the 1s level's depth is set against its mean over eight O, or two atoms of that metal, drawn at random from the perfect cell, and the difference is added to the initial-state shift. A defect's cell is aligned with the perfect one on the levels of the half of the atoms that lie furthest from the defect. The atoms described are any hydroxyl's O, the nearest metal to any H on metal and, where electrons are trapped, the nearby metal or pair of metals whose spheres gain most s electrons in r²SCAN. Beside an H, those must also match the metals that hold the electrons in our DFT code. If that leaves no O or no metal, the most changed one is added, which is that within 4 Å whose 1s level the defect moves most, up or down. In, Ga and Zn count as bonded to O within 2.65, 2.35 and 2.5 Å, and to H within 2.45, 2.2 and 2.25, and H to O within 1.3.", "film's_making": "The film is modelled by 8 cubic, periodic and stoichiometric cells of 180 atoms, with no surface and no hydrogen of their own. A learned potential cooled each from a melt, at 10 K/ps from 1,900 to 700 K, at no pressure. r²SCAN relaxed the cells to zero pressure, though a cube keeps a shear stress of about 1 GPa, and aged them: it put a vacancy (neutral, and +2) or a proton at each O, or a hydride beside each metal atom, relaxed, undid that and relaxed again, and kept any form that was over 0.04 eV lower with no O–O or metal–metal bond. A wider search can still find lower ones. A sputtered or ALD film isn't made so, and its structure may differ.", "known_errors": "An initial-state shift can have the wrong sign beside a defect: in our first 450 or so defects, r²SCAN's hole added 0.4 to 1.0 eV at a hydroxyl, and took 0.3 to 1.0 eV from a metal with trapped electrons, 0.2 ± 0.1 from a hydride's metal and 0.1 ± 0.2 from an O beside a vacancy. Beside a charged defect that was alone, with no free carriers, the shifts would be roughly 0.2 eV higher for each positive charge and lower for each negative one, which can be 100% of them, and that isn't added. The few drawn atoms leave the zero of the shifts with a hole unsure by about 0.04 eV, or 8% of a shift of 0.5 eV. In five defects' cells, a cutoff of 600 eV or four k-points moved r²SCAN's shifts by at most 0.01 eV, or 2% of their mean size. Between gases, such shifts were within about 5% of those of PySCF with all electrons, though each metal had only two or three gases. No larger cell was tried, and no second code has repeated a film.", "lab_check": "Against hydroxyls' measured O 1s shifts in eight crystalline hydroxides and oxyhydroxides, r²SCAN's were 14% (0.16 eV) off on average, mostly too small, which passes our bar of 25%. LAK's and HSE06's were 12% off. In amorphous InGaZnO₄, ZnGa₂O₄ and ZnAl₂O₄, seven separations of O 1s from a metal's line, less the same in that metal's own oxide, were 92% (0.23 eV) off in r²SCAN, which misses that bar, though the sources themselves scatter by 0.1 to 0.3 eV. The shifts of metal–metal bonds in GaSe and InSe had the right sign and were 33% too small, but are too few for a test. No shift at a vacancy or a hydride was checked.", "series": "XPS shifts: oxygen vacancies in amorphous In–Ga oxide (In:Ga = 1:1)", "cell": {"name": "cell 4, site 108", "atoms_with_no_defect": "In36 Ga36 O108", "side_Å": 13.31, "film's_density_g/cm³": 6.02}, "charge": "0", "metals_about_the_vacant_site_in_the_perfect_film": "InGa2", "atoms_within_4_Å_of_the_defect_or_described_below,_by_their_numbers_in_this_cell,_xyz_in_Å": "the vacant site: 0.00 0.00 0.00; Ga 53: 1.13 0.34 -0.82; Ga 64: -1.14 -0.56 -0.94; In 6: -0.51 1.52 2.08; O 160: 2.70 -0.36 0.07; O 173: -2.20 0.45 1.76; O 172: 1.91 2.01 -0.70; O 79: -2.44 0.75 -1.29; O 87: -2.37 -1.67 -0.09; O 151: -0.65 -1.73 -2.33; O 117: -1.32 2.78 0.52; O 86: 1.17 -0.72 2.82; O 143: 1.45 1.88 2.16; O 93: 2.07 -0.30 -2.56; O 119: 1.54 -2.92 -0.46; O 153: -0.09 1.90 -2.82; In 9: 2.88 -1.57 1.83; In 18: -3.35 1.83 0.61; In 1: -1.90 2.79 -2.07", "atoms": [{"line": "O 1s of atom 153", "is": "the most changed O within 4 Å", "neighbours_(and_how_many_O_each_metal_has)": "In at 2.04 Å (6 O), In at 2.14 Å (5 O), In at 2.15 Å (7 O)", "from_the_defect_Å": 3.4, "in_the_perfect_film": "Ga at 2.11 Å (5 O), In at 2.11 Å (6 O), In at 2.22 Å (5 O), In at 2.28 Å (7 O)", "moved_from_there_Å": 0.46, "initial-state_shift_in_r²SCAN_eV": -0.39, "of_which_the_change_from_the_perfect_film_eV": -0.44, "shift_with_the_hole_eV": {"r²SCAN": -0.63, "LAK": -0.65, "HSE06": -0.64}}, {"line": "Ga 2p of atom 53", "is": "a metal with a share of the trapped electrons", "neighbours": "O at 1.84, 1.94 and 2.07 Å; nearest metal Ga at 2.45 Å", "from_the_defect_Å": 1.44, "in_the_perfect_film": "O at 1.81, 1.83, 1.94, 2.03 and 2.11 Å; nearest metal Ga at 2.99 Å", "moved_from_there_Å": 0.42, "s_electrons_gained_in_r²SCAN": 0.15, "initial-state_shift_in_r²SCAN_eV": 0.3, "of_which_the_change_from_the_perfect_film_eV": 0.2, "shift_with_the_hole_eV": {"r²SCAN": -0.13, "LAK": -0.15, "HSE06": -0.18}}, {"line": "Ga 2p of atom 64", "is": "a metal with a share of the trapped electrons", "neighbours": "O at 1.86, 1.88 and 1.89 Å; nearest metal Ga at 2.45 Å", "from_the_defect_Å": 1.58, "in_the_perfect_film": "O at 1.81, 1.82, 1.84 and 1.85 Å; nearest metal Ga at 2.99 Å", "moved_from_there_Å": 0.29, "s_electrons_gained_in_r²SCAN": 0.06, "initial-state_shift_in_r²SCAN_eV": -0.02, "of_which_the_change_from_the_perfect_film_eV": 0.37, "shift_with_the_hole_eV": {"r²SCAN": -0.45, "LAK": -0.51, "HSE06": -0.49}}], "other_atoms_within_4_Å": {"columns": "the atom (and its neighbours), its distance from the defect in Å, its initial-state shift in r²SCAN, and the change in that from the perfect film, in eV", "rows": ["In 6 (4 O, was 6 O) 2.63 0.35 0.38", "O 160 (In3Ga) 2.73 0.17 0.16", "O 173 (In2Ga) 2.85 -0.05 0.23", "O 172 (In2Ga) 2.86 -0.40 0.03", "O 79 (In3Ga) 2.86 -0.11 -0.09", "O 87 (InGa2) 2.90 -0.22 -0.03", "O 151 (In3Ga) 2.97 -0.29 -0.10", "O 117 (In3Ga) 3.12 -0.17 -0.14", "O 86 (In2Ga, was In3Ga) 3.13 -0.23 -0.34", "O 143 (In2Ga) 3.21 0.08 0.24", "O 93 (In2Ga2) 3.30 0.70 -0.29", "O 119 (In2Ga) 3.34 -0.48 0.07", "In 9 (5 O) 3.76 -0.22 -0.19", "In 18 (6 O) 3.86 -0.20 -0.06", "In 1 (7 O) 3.96 0.03 -0.19"]}, "initial-state_shifts_in_r²SCAN_of_the_cell's_107_O": {"mean_change_from_the_perfect_film_of_the_12_within_4_Å_eV": -0.06, "greatest_eV": {"here": 0.76, "at_the_same_sites_in_the_perfect_film": 0.99}, "number_over_+0.8_eV": {"here": 0, "at_the_same_sites_in_the_perfect_film": 1}}, "mean_seconds_for_one_hole_on_16_vCPUs,_with_the_last_two_starting_from_r²SCAN's_orbitals": {"the start in PBEsol": 322, "r²SCAN": 453, "LAK": 577, "HSE06": 2808}, "run_times": ["r²SCAN ground state, with core levels and field gradients, in VASP, 2 runs (179 to 180 atoms): 800 to 1,545 s each on 16 vCPUs (AMD EPYC).", "single points with a core hole in r²SCAN, then LAK, then HSE06, in VASP, 3 runs (179 atoms): 3,618 to 4,757 s each on 16 vCPUs (AMD EPYC, Intel Xeon).", "LAK ground state, with core levels and field gradients, in VASP (179 atoms): 1,256 s on 16 vCPUs (Intel Xeon).", "HSE06 ground state, with core levels and field gradients, in VASP (179 atoms): 3,729 s on 16 vCPUs (AMD EPYC)."]}